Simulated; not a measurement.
{"conductor": "Rh (fcc)", "boundary": "Σ9 (221)[1-10] symmetric tilt boundary", "disorientation_deg": 38.9, "guest": "F", "series": ["The resistance that guests add to the Σ9 (221)[1-10] symmetric tilt boundary of Rh (fcc)", "The resistance that F adds to conductors' grain boundaries"], "method": "Landauer transmission at zero bias between two semi-infinite perfect crystals, from plane-wave PAW DFT in our DFT code, in r²SCAN, PBEsol and LAK (the meta-GGA of Lebeda, Aschebrock and Kümmel), all on one structure. The junction's potential comes from a slab of 78 atoms, with about 15 Å or more of each crystal, k-points that span 38 Å or more, a Gaussian smearing of 0.1 eV and no search for lower electronic states. Each crystal's potential comes from a bulk run of its own. The plane waves fade out smoothly around 570 eV in r²SCAN, 510 eV in PBEsol and 570 eV in LAK. The conductance per area, G, is averaged over the electrons' energies at 300 K, with the atoms at rest, and is summed over 794 inequivalent k-points in r²SCAN, which the program refined. With G₁ and G₂ the perfect crystals' ballistic conductances, the specific resistance is 1/G − (1/G₁ + 1/G₂)/2, a formula that takes the arriving electrons' directions to be randomised. 1 fΩ m² is 10⁻¹⁵ Ω m². Those sizes and methods are of the cell with 4.62 guests per nm². The clean boundary has the same cutoffs, in its own repeat.", "structure_found_by": "The clean boundary is flat, ordered and at 0 K. 1,850 trials on interatomic potentials, ranked by the learned potential PET-MAD, proposed its forms. r²SCAN relaxed the best in a periodic bicrystal, whose boundaries are about 12 Å apart, and this is the lowest that ended soundly, or the simplest that ties with it. It was then set between two perfect crystals at r²SCAN's lattice, which were held at the offset of that bicrystal's grains, and r²SCAN relaxed the 19 Å between them again, in a slab with about 7 Å or more of each. At 1.15 guests per nm², a learned potential proposed the guest's sites, r²SCAN relaxed 7 of them, and the lowest sound one was taken. Each denser cell starts from that site in a smaller repeat, with no new search, so it needn't be the lowest form at its coverage, and whether it would form wasn't calculated. Every cell was relaxed as a bicrystal with guests at one of its two boundaries, whose grains could part and slide, and then between perfect crystals as the clean one was. The guests are an ordered array, and not a random one. The dilute guest had no moment over 0.1 μB, so no cell has spin.", "tests": "On 15 ordered grain boundaries in 11 conductors, 25 Å of each crystal in the slab changed the resistance by at most 0.5%. Relaxing a region about 10 Å thicker around each of those boundaries changed its resistance by at most 2%. As a second code, SIESTA with TBtrans repeated 200 of our smaller ordered boundaries in PBEsol, on the same structures and by the same formula. Of those, 95 had a guest, and 183 were drawn at random. It gave no result on 2 more. Our DFT code's whole resistance differed from SIESTA's by a median 1.3%, and by at most 20%. In seven null tests, in which the guest was the host's own atom in a shaken supercell, the resistance came within 1.5% of the clean boundary's, and our margin for a real change is twice that. Without the refined run, what the guests add in the main method moved by a median 0.2% of the clean boundary's resistance, and by at most 3%, in 51 cells of 19 cases. A null test at copper's coherent twin was then 3.6% off, so without that run the margin is 7% at a boundary that reflects under a tenth.", "lab_check": "We found no usable measurement of what a known amount of an impurity adds to a boundary's resistance. On elemental metals' clean boundaries this method missed its lab check, as in earlier studies, since real polycrystals resisted up to several times as much.", "the_dilute_site": {"about": "In r²SCAN, PBEsol and RPBE, on r²SCAN's structures, scaled to each method's lattice, at a fixed length and at 0 K. A negative energy favours the boundary over the guest's lowest site in the bulk. In 20 tests, twice the area moved such an energy by about 0.04 eV on average (3 to 6% of the mean size), and by 0.2 eV at most. The lab check above isn't of these energies.", "sort": "in place of Rh", "distance_from_the_boundary's_plane_A": 0.46, "segregation_energy_eV": {"r²SCAN": -1.23, "PBEsol": -1.27, "RPBE": -1.15}}, "by_coverage": [{"guests_per_nm2": 1.15, "guests'_spacing_along_their_rows_and_between_those_A": [9.7, 9.0], "doubts": ["Some of these results are doubtful; see the notes after them."], "results": {"r²SCAN": {"specific_resistance_fOhm_m2": 0.431, "conductance_per_fOhm_m2": 1.144, "perfect_crystal's_ballistic_conductance_per_fOhm_m2": 2.26, "percent_of_channels_reflected": 49.3, "program's_estimate_of_the_k_sum's_error_in_the_conductance_percent": 0.9}, "PBEsol": {"specific_resistance_fOhm_m2": 0.436, "conductance_per_fOhm_m2": 1.135, "perfect_crystal's_ballistic_conductance_per_fOhm_m2": 2.25, "percent_of_channels_reflected": 49.5, "program's_estimate_of_the_k_sum's_error_in_the_conductance_percent": 0.8}, "LAK": {"specific_resistance_fOhm_m2": 0.424, "conductance_per_fOhm_m2": 1.157, "perfect_crystal's_ballistic_conductance_per_fOhm_m2": 2.27, "percent_of_channels_reflected": 49.1, "program's_estimate_of_the_k_sum's_error_in_the_conductance_percent": 0.9}}, "clean_boundary's_specific_resistance_fOhm_m2": {"r²SCAN": 0.405, "PBEsol": 0.407, "LAK": 0.397}, "added_resistance_fOhm_m2": {"r²SCAN": 0.027, "PBEsol": 0.029, "LAK": 0.028}, "added_as_percent_of_the_clean": {"r²SCAN": 7, "PBEsol": 7, "LAK": 7}, "agreement": "All 3 methods with a value have it raise the resistance, by 7%.", "in_r²SCAN": {"guest's_neighbours_within_1.25_times_its_shortest_bonds_A": {"Rh": [2.05, 2.45, 2.45, 2.79, 2.79]}, "widening_over_the_clean_boundary_A": -0.03, "grains'_slide_from_the_start_A": 0.07, "largest_change_in_a_distance_under_3.5_A_from_the_start_A": 0.05, "guest's_Bader_charge_e": -0.68}, "notes_on_the_results": {"doubts": ["In r²SCAN and PBEsol and LAK this cell or the clean one lacks the second, refined self-consistent run, so their difference is less sure."]}}, {"guests_per_nm2": 2.31, "guests'_spacing_along_their_rows_and_between_those_A": [5.4, 8.1], "doubts": ["Some of these results are doubtful; see the notes after them."], "results": {"r²SCAN": {"specific_resistance_fOhm_m2": 0.455, "conductance_per_fOhm_m2": 1.113, "perfect_crystal's_ballistic_conductance_per_fOhm_m2": 2.26, "percent_of_channels_reflected": 50.7, "program's_estimate_of_the_k_sum's_error_in_the_conductance_percent": 0.8}, "PBEsol": {"specific_resistance_fOhm_m2": 0.464, "conductance_per_fOhm_m2": 1.099, "perfect_crystal's_ballistic_conductance_per_fOhm_m2": 2.24, "percent_of_channels_reflected": 51.0, "program's_estimate_of_the_k_sum's_error_in_the_conductance_percent": 0.7}, "LAK": {"specific_resistance_fOhm_m2": 0.443, "conductance_per_fOhm_m2": 1.132, "perfect_crystal's_ballistic_conductance_per_fOhm_m2": 2.27, "percent_of_channels_reflected": 50.2, "program's_estimate_of_the_k_sum's_error_in_the_conductance_percent": 0.8}}, "clean_boundary's_specific_resistance_fOhm_m2": {"r²SCAN": 0.405, "PBEsol": 0.407, "LAK": 0.397}, "added_resistance_fOhm_m2": {"r²SCAN": 0.051, "PBEsol": 0.057, "LAK": 0.047}, "added_as_percent_of_the_clean": {"r²SCAN": 13, "PBEsol": 14, "LAK": 12}, "agreement": "All 3 methods with a value have it raise the resistance, by 12% to 14%.", "in_r²SCAN": {"guest's_neighbours_within_1.25_times_its_shortest_bonds_A": {"Rh": [2.04, 2.39, 2.39]}, "widening_over_the_clean_boundary_A": -0.06, "grains'_slide_from_the_start_A": 0.21, "largest_change_in_a_distance_under_3.5_A_from_the_start_A": 0.21, "guest's_Bader_charge_e": -0.68}, "notes_on_the_results": {"doubts": ["In r²SCAN and PBEsol and LAK this cell or the clean one lacks the second, refined self-consistent run, so their difference is less sure."]}}, {"guests_per_nm2": 4.62, "guests'_spacing_along_their_rows_and_between_those_A": [2.7, 8.1], "doubts": ["Some of these results are doubtful; see the notes after them."], "results": {"r²SCAN": {"specific_resistance_fOhm_m2": 0.582, "conductance_per_fOhm_m2": 0.9761, "perfect_crystal's_ballistic_conductance_per_fOhm_m2": 2.26, "percent_of_channels_reflected": 56.8, "program's_estimate_of_the_k_sum's_error_in_the_conductance_percent": 0.9}, "PBEsol": {"specific_resistance_fOhm_m2": 0.575, "conductance_per_fOhm_m2": 0.9792, "perfect_crystal's_ballistic_conductance_per_fOhm_m2": 2.24, "percent_of_channels_reflected": 56.3, "program's_estimate_of_the_k_sum's_error_in_the_conductance_percent": 0.8}, "LAK": {"specific_resistance_fOhm_m2": 0.577, "conductance_per_fOhm_m2": 0.9841, "perfect_crystal's_ballistic_conductance_per_fOhm_m2": 2.28, "percent_of_channels_reflected": 56.8, "program's_estimate_of_the_k_sum's_error_in_the_conductance_percent": 0.9}}, "clean_boundary's_specific_resistance_fOhm_m2": {"r²SCAN": 0.405, "PBEsol": 0.407, "LAK": 0.397}, "added_resistance_fOhm_m2": {"r²SCAN": 0.177, "PBEsol": 0.168, "LAK": 0.181}, "added_as_percent_of_the_clean": {"r²SCAN": 44, "PBEsol": 41, "LAK": 46}, "agreement": "All 3 methods with a value have it raise the resistance, by 41% to 46%.", "in_r²SCAN": {"guest's_neighbours_within_1.25_times_its_shortest_bonds_A": {"Rh": [2.14, 2.17, 2.46, 2.46], "F": [2.69, 2.69]}, "widening_over_the_clean_boundary_A": -0.13, "grains'_slide_from_the_start_A": 0.84, "largest_change_in_a_distance_under_3.5_A_from_the_start_A": 1.48, "guest's_Bader_charge_e": -0.67}, "notes_on_the_results": {"doubts": ["From its start at the searched site the grains slid by 0.8 Å, and neighbours' distances changed by up to 1.5 Å. So the boundary has changed its form, and the added resistance includes that.", "In r²SCAN and PBEsol and LAK this cell or the clean one lacks the second, refined self-consistent run, so their difference is less sure."]}}], "the_boundary": {"about": "In r²SCAN, for the clean boundary in the periodic bicrystal. A bond joins atoms within 3.24 Å. An atom is disturbed if its neighbours lie, as a root mean square, over a tenth of the shortest bond from their places in either grain.", "lattice_constants_A": [3.801, 3.801, 3.801], "energy_J_m2": 1.179, "excess_volume_A3_per_A2": 0.27, "repeat's_area_A2": 21.7, "the_boundary's_plane_is": "a glide plane", "disturbed_atoms_per_nm2": 36.9, "net_bonds_missing_per_nm2": 27.7, "shortest_distances_A": {"bicrystal": {"Rh–Rh": 2.49}, "bulk": {"Rh–Rh": 2.69}}}, "structure_at_4.62_guests_per_nm2": {"guest's_place_among_the_atoms_between_counted_from_0": 13, "repeat_in_the_plane_A": [[2.6874, 0.0, 0.0], [0.0, 8.0623, 0.0]], "lower_crystal": {"fills_the_heights_below_A": 2.686, "vectors_A": [[-2.6874, 0.0, 0.0], [0.0, -8.0623, 0.0], [1.3437, 2.2395, 0.6334]], "atoms_A": [["Rh", 2.05, 6.029, 6.169]]}, "atoms_between_A": [["Rh", 0.706, 2.888, 3.003], ["Rh", 2.05, 5.138, 3.645], ["Rh", 0.706, 7.379, 4.268], ["Rh", 2.05, 1.539, 4.911], ["Rh", 0.706, 3.776, 5.53], ["Rh", 2.05, 6.031, 6.15], ["Rh", 0.707, 0.185, 6.82], ["Rh", 2.051, 2.438, 7.431], ["Rh", 0.707, 4.718, 8.039], ["Rh", 2.051, 6.905, 8.748], ["Rh", 0.707, 1.087, 9.3], ["Rh", 2.05, 3.364, 9.876], ["Rh", 0.707, 5.519, 10.636], ["F", 0.713, 0.364, 11.341], ["Rh", 0.708, 2.435, 11.876], ["Rh", 2.051, 6.775, 12.577], ["Rh", 0.707, 4.64, 13.167], ["Rh", 2.051, 2.405, 14.032], ["Rh", 0.707, 0.147, 14.501], ["Rh", 2.051, 5.973, 15.138], ["Rh", 0.707, 3.769, 15.851], ["Rh", 2.051, 1.491, 16.443], ["Rh", 0.708, 7.325, 17.057], ["Rh", 2.051, 5.097, 17.7], ["Rh", 0.708, 2.845, 18.351], ["Rh", 2.051, 0.603, 18.977], ["Rh", 0.708, 6.435, 19.596], ["Rh", 2.051, 4.196, 20.24], ["Rh", 0.708, 1.953, 20.865], ["Rh", 2.052, 7.772, 21.511]], "upper_crystal": {"fills_the_heights_above_A": 21.821, "vectors_A": [[2.6874, 0.0, 0.0], [0.0, 8.0623, 0.0], [-1.3437, -2.2395, 0.6334]], "atoms_A": [["Rh", 0.708, 2.852, 18.337]]}}, "run_times": ["r²SCAN relaxation between two leads, in our DFT code (52 atoms): 14 s on one H200.", "r²SCAN relaxation of a bicrystal and its third vector, in our DFT code, 4 runs (76 to 152 atoms): 41 to 442 s each on 32 vCPUs (AMD EPYC, Intel Xeon).", "r²SCAN relaxation between two leads, in our DFT code, 3 runs (52 to 208 atoms): 172 to 743 s each on 32 vCPUs (AMD EPYC, Intel Xeon).", "r²SCAN transmission in our DFT code, 4 runs (78 to 312 atoms): 48 to 448 s each on one H100.", "PBEsol transmission in our DFT code, 4 runs (78 to 312 atoms): 41 to 400 s each on one H100.", "LAK transmission in our DFT code, 3 runs (78 to 312 atoms): 103 to 403 s each on one H100.", "LAK transmission in our DFT code (78 atoms): 751 s on 32 vCPUs (Intel Xeon).", "r²SCAN relaxation of a bicrystal and its third vector, in our DFT code, 2 runs (38 atoms): 28 to 408 s each on 16 vCPUs (AMD EPYC, Intel Xeon)."]}